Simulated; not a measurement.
{"formula": "YIrPdSi2", "space_group": "I-4m2", "property": "plasma frequency and Fermi velocity", "method": {"name": "r²SCAN", "program": "The DFT code and BoltzTraP2 26.3.1", "known_error": "In our tests on 28 metals, its plasma frequencies missed the measured ones by 13% in the median and were mostly too high, most of all in the magnets Fe and FeSn, at 1.7 and 2.6 times the measured."}, "notes": ["BoltzTraP2 interpolated the bands from 556 irreducible k-points. The sums over the Fermi surface are at 300 K, without spin–orbit coupling. The plasma frequency is Drude's, unscreened. All electrons are taken to have one mean free path λ, which isn't calculated. Correlations that make electrons heavier are left out."], "structure": {"cell": {"a": 4.08, "c": 9.979}, "sites": [["Y", "2a", 0, 0, 0], ["Ir", "2c", 0, 0.5, 0.25], ["Pd", "2d", 0, 0.5, 0.75], ["Si", "4e", 0, 0, 0.3814]], "relaxed_in": "r²SCAN", "starting_structure": "a calculated one from the Open Quantum Materials Database"}, "values": {"plasma_frequency_eV": 3.82, "rms_fermi_velocity_1e5_m_per_s": 4.57, "resistivity_times_mean_free_path_1e-16_ohm_m2": 17.1, "lowest_plasma_frequency_eV": 3.51, "highest_plasma_frequency_eV": 4.39, "resistivity_times_mean_free_path_along_best_axis_1e-16_ohm_m2": 15.1, "resistivity_times_mean_free_path_along_worst_axis_1e-16_ohm_m2": 18.3}, "ground_state": {"method": "r²SCAN", "program": "dft", "energy_above_hull_meV_per_atom": 59, "magnetic_order": "none"}, "notes_on_the_results": {"notes": ["The plasma frequency is 3.51 eV in the ab plane and 4.39 along c, with a root mean square of 3.82. On their own k-mesh, these sums have 0.44 states per eV and atom at the Fermi level.", "The resistivity times λ is 18.3 × 10⁻¹⁶ Ω m² in the ab plane and 15.1 along c, with a harmonic mean of 17.1."]}, "run_times": {"this_property": ["r²SCAN single point with band energies, 4 runs (5 atoms, 512 k-points): from 11 s (bands at 89 k-points) to 26 s (bands at 320 k-points) on 4 vCPUs (AMD EPYC), summing to 79 s.", "r²SCAN single point with band energies (5 atoms, 512 k-points, bands at 556 k-points): 7 s on 16 vCPUs (AMD EPYC).", "BoltzTraP2, band interpolation and Boltzmann transport, 3 runs (5 atoms, 4 bands): from 9 s (264 irreducible k-points) to 11 s (556 irreducible k-points) on 4 vCPUs (Intel Xeon), summing to 30 s.", "Together these used 9.1 vCPU-minutes."]}}